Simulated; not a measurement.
{"title": "A matched pair for the selective deposition of HfO₂: HfCp(NMe₂)₃, with no inhibitor, on Cu(111) and on crystalline HfO₂", "precursor": "HfCp(NMe₂)₃ [(cyclopentadienyl)tris(dimethylamido)hafnium]", "series": ["Selective deposition: each precursor, with no inhibitor, on two surfaces. The first is bare Cu(111), and the second is hydroxylated monoclinic HfO₂(-111), with 2.3 terminal OH and 2.3 bridging OH per nm²", "Selective deposition: HfCp(NMe₂)₃ [(cyclopentadienyl)tris(dimethylamido)hafnium], with no inhibitor, on two surfaces. The first is bare Cu(111), and the second is each member in turn"], "method": "Plane-wave PAW DFT, on periodic slabs. Learned potentials quenched any glass and proposed the poses and paths, and r²SCAN+rVV10 refined the lowest, so it gives the structures, bond lengths and charges. The other functionals' energies are single points on those structures, with hybrids only where the slab has a gap. A lower pose or path may exist, and only a few sorts of first reaction were searched.", "known_errors": "Such calculations failed our test of whether they predict a measured selectivity. A kinetic rule, which we fixed beforehand, turned their energies into a call of growth on one surface, on the other, or with no selectivity. It was right for 22 of 50 published cases (44%), where always saying “no selectivity” is right for 25. Of the 25 selective cases it got 6 and had 3 backwards, and it called 9 of the other 25 selective. Where all the functionals agreed it was right for 19 of 38. On 24 further cases it got 11, as does that same guess. This tests the slabs, the energies and that rule together, and says nothing of any one energy's accuracy. The simpler comparisons of rates that are given here weren't tested themselves, and neither they nor the methods' agreement should be read as a forecast of whether or where a film grows. Each surface is one small, ideal patch, which is taken to stay as it is. A rate is that of the most reactive site that was found, however scarce, so a face with few such sites can seem as reactive as one with many. Steps, grain boundaries, dirt, later reactions, the precursor's decomposition in the gas and the growth of nuclei are left out, so a ratio of first steps' rates isn't a film's selectivity. This method's transition states missed our check against measurements: r²SCAN+rVV10 put 18 of 19, mostly of small molecules on silicon and metals, lower against the gas than experiments do, and was off by 0.38 eV on average (76% of their mean size, or 3.7 decades in a rate at 250 °C), and rev-vdW-DF2 by 0.30 eV (59%). A second check judged r²SCAN+rVV10's mean errors by pass marks that we fixed beforehand. Its measurements are mostly of small molecules, and its desorptions mostly of weakly bound ones, near 200 K. The 55 free-energy barriers to desorption from metals were 22% off, mostly too high, which passes, but is no better than guessing one value for all (rev-vdW-DF2 was 30% off, mostly too low, and misses). Without Au and Ag r²SCAN+rVV10's error is 32%, which would miss. The 31 on bare oxides and graphite were 18% off, which passes (rev-vdW-DF2 was 29% off, and misses). The 20 prefactors of desorption were 1.5 decades off, mostly too high, which only just passes, but is no better than guessing one value for all. The 16 free-energy barriers to a first reaction on metals were 26% off, mostly too low, which misses (rev-vdW-DF2 was 26% off, mostly too low, and misses). The 14 free-energy barriers to a layer's decomposition on metals were 51% off, mostly too high, which misses, and is no better than guessing one value for all (rev-vdW-DF2 was 50% off, and misses). The worst was four times too high, in a perfect layer that left its fragments no free site, and 3 more layers gave no value. The 10 chances that a precursor reacts at a collision were 4.2 decades off, too high in 8, which misses, and is no better than guessing one value for all (rev-vdW-DF2 was 4.0 decades off, too high in 8, and misses). About half of those references are our estimates from the dose that saturates a face, whereas the calculation is for its best site. The 12 chances that H₂ or CH₄ reacts at a collision with a metal were 1.6 decades off, too high in 12, which passes (rev-vdW-DF2 was 1.0 decades off, too high in 10, and passes). The 43 full layers' densities were 27% off, which misses. On metals the outcome was right for 42 of 43 molecules that react on heating, and 18 of 27 that leave whole, which misses. Another 5 of its slowest cases hadn't ended. No rate was checked for a precursor of Mo, Ru or Hf, on a native oxide, or for any precursor on a layer.", "definitions": "Energies are electronic ones, in eV, with no zero-point term. A binding energy, a top and a reaction energy count from the surface and the molecule apart, and are negative where they lie lower. A reaction's top is its highest saddle, or what stands in for one, and its products may lie higher still. Its barrier is that top above the whole molecule's bound state, as it's given. No barrier was searched between that state and the gas or a path's start, so the desorption barrier is taken as the binding's size. A reaction's values are those of the site where its path was followed, and its product may lie lower at another. A table of the fastest reaction's rates takes each method's own fastest at each temperature. A star marks what is bound to the surface, and ·H a molecule or ligand that has taken up a hydrogen.", "rates": {"about": "Rates are by transition-state theory, from each named method's energies on r²SCAN+rVV10's structures, with a value for each temperature. The spread is the range of the methods' logarithms. rev-vdW-DF2 and optB88-vdW are close kin, so their agreement shows little. Gases are ideal, with their translation, rigid rotation, symmetry number and spin. Calculated vibrations are r²SCAN+rVV10's harmonic ones, of the whole molecule and of the surface's light atoms that it engages. A small imaginary one counts as real, and any under 50 cm⁻¹ is raised to that. Estimated vibrations come from a rule of ours, which turns a gas's rigid motions into soft vibrations and is fitted to calculated ones, so their prefactors are only typical ones. On 919 calculated states, most of them outside that fit, it misses the free energy's thermal part by 12% on average (about 13-fold in a rate at 280 °C), and by far more with bulky ligands, so it's shifted to match a like calculated state where there is one. Every site is taken to cover 0.2 nm², to match the calculated one, to ignore its neighbours and to trap each molecule that strikes it while it's empty. Desorption follows from that by detailed balance. “At once” marks a constant over kT/h, about 10¹³ s⁻¹, where this theory fails and no spread is given. A reaction's rate is how fast an unreacted site is converted for good, if that were its only reaction. A product can fall back until its by-product leaves, or until a further step uses it up, which is assumed to take a second. Only the time that a site spends unreacted is counted, so a rate can exceed that step's. An H atom that splits off an arriving molecule on a metal is assumed not to return. The rate includes the wait for a molecule, so it can't exceed the collisions, and methods that all reach that limit may still differ on the barrier. Tunnelling, other conformers and a weakly bound molecule's free gliding are left out, so the spread isn't the whole error. These are single steps on an ideal face, and not rates of growth.", "celsius": [150, 250, 350], "pressures_Pa": {"precursor": 10}}, "surfaces": {"Cu(111)": {"is": "bare Cu(111)", "work_function_eV": {"r²SCAN+rVV10": 4.93}}, "crystalline HfO₂": {"is": "hydroxylated monoclinic HfO₂(-111), with 2.3 terminal OH and 2.3 bridging OH per nm²", "note": "A terminal OH can lean over to bridge two Hf at almost no change of energy, so an adsorbate can move it. On the like face of ZrO₂ every OH is bridging.", "slab's_band_edges_from_the_vacuum_eV": {"r²SCAN+rVV10": {"highest_filled": -7.01, "lowest_empty": -2.15}, "HSE06-D3(BJ)": {"highest_filled": -7.74, "lowest_empty": -1.76}}}}, "precursor_on_the_clean_surfaces": {"Cu(111)": {"cell": "0.88 nm², 64 atoms before the gas, 4×4 k-points and 510 eV", "doubts": ["Some of these results are doubtful; see the notes after them."], "whole_molecule": {"held_by": "3 bonds between its N and the face's Cu and 3 bonds between its Hf and the face's Cu", "shortest_distances_Å": {"its N to the face's Cu": 2.24, "its Hf to the face's Cu": 3.09}, "its_most_stretched_bond": "Hf–N, by 4%", "bader_charge_of_the_bound_molecule_e": 0.0, "binding_energy_eV": {"r²SCAN+rVV10": -1.37, "rev-vdW-DF2": -0.8, "optB88-vdW": -1.01, "spread": "0.57 eV (42%)"}, "vibrations": "calculated", "desorption": {"log10_prefactor_per_second_at_250_C": 21.4, "log10_rate_constant_per_second": {"r²SCAN+rVV10": [5.9, 8.9, 10.8], "rev-vdW-DF2": [12.6, "at once", "at once"], "optB88-vdW": [10.1, 12.3, "at once"], "spread": [6.7, null, null]}}}, "fastest_reaction_by_r²SCAN+rVV10_at_250_C": {"equation": "HfCp(NMe₂)₃ → C₁₁H₂₂HfN₃* + H*, by C–H scission", "doubts": ["Some of these results are doubtful; see the notes after them."], "sort": "scission of one of its C–H bonds", "lengths_at_its_top_Å": {"C–H, parting": 1.83}, "bader_charge_of_the_gas's_atoms_at_its_end_e": 0.03, "barrier_eV": {"r²SCAN+rVV10": 0.72, "rev-vdW-DF2": 0.46, "optB88-vdW": 0.47, "spread": "0.26 eV (36%)"}, "top_eV": {"r²SCAN+rVV10": -0.64, "rev-vdW-DF2": -0.34, "optB88-vdW": -0.53, "spread": "0.30 eV (47%)"}, "reaction_energy_eV": {"r²SCAN+rVV10": -0.87, "rev-vdW-DF2": -0.5, "optB88-vdW": -0.7, "spread": "0.37 eV (43%)"}, "vibrations": "calculated", "log10_prefactor_per_second_at_250_C": 15.0, "notes_on_the_results": {"doubts": ["By r²SCAN+rVV10 at 250 °C its H could return within a second, so its rate holds only if that H is carried off."]}}, "log10_rate_of_the_fastest_reaction_per_site_per_second": {"r²SCAN+rVV10": [4.1, 3.9, 3.3], "rev-vdW-DF2": [2.5, 1.6, 0.9], "optB88-vdW": [4.0, 3.3, 2.5], "spread": [1.6, 2.3, 2.4]}, "other_reactions": [{"equation": "HfCp(NMe₂)₃ → Hf(C₅H₅)(NMe₂)₂* + NMe₂*", "doubts": ["Some of these results are doubtful; see the notes after them."], "r²SCAN+rVV10": {"top_eV": -0.77, "reaction_energy_eV": -1.3}, "notes_on_the_results": {"doubts": ["At 250 °C its product mostly falls back.", "On its path the molecule comes near its periodic image, so the values include that contact."]}}, {"equation": "HfCp(NMe₂)₃ → Hf(NMe₂)₃* + C₅H₅*", "doubts": ["Some of these results are doubtful; see the notes after them."], "r²SCAN+rVV10": {"top_eV": -0.23, "reaction_energy_eV": -1.75}, "notes_on_the_results": {"doubts": ["Another proposed path, which might be lower, came to nothing in DFT.", "On its path the molecule comes near its periodic image, so the values include that contact.", "Its reaction energy is that of a lower form of the product, to which no way was calculated."]}}], "notes_on_the_results": {"doubts": ["The bound molecule comes within 2.3 Å of its periodic image, so its energy includes that contact."]}}, "crystalline HfO₂": {"cell": "1.31 nm², 126 atoms before the gas, 1×1 k-points and 540 eV", "whole_molecule": {"held_by": "1 bond between its N and the face's Hf and 1 hydrogen bond between its N and the face's H", "shortest_distances_Å": {"its N to the face's Hf": 2.44, "its N to the face's H": 2.27}, "its_most_stretched_bond": "Hf–N, by 9%", "bader_charge_of_the_bound_molecule_e": 0.1, "binding_energy_eV": {"r²SCAN+rVV10": -1.5, "rev-vdW-DF2": -1.07, "optB88-vdW": -1.4, "HSE06-D3(BJ)": -1.64, "ωB97M-V": -1.64, "spread": "0.57 eV (38%)"}, "vibrations": "calculated", "desorption": {"log10_prefactor_per_second_at_250_C": 22.0, "log10_rate_constant_per_second": {"r²SCAN+rVV10": [6.2, 9.3, 11.3], "rev-vdW-DF2": [11.4, "at once", "at once"], "optB88-vdW": [7.4, 10.2, 12.1], "HSE06-D3(BJ)": [4.5, 7.9, 10.1], "ωB97M-V": [4.5, 7.9, 10.1], "spread": [6.9, null, null]}}}, "fastest_reaction_by_r²SCAN+rVV10_at_250_C": {"equation": "O–H* + HfCp(NMe₂)₃ → O–Hf(C₅H₅)(NMe₂)₂* + HNMe₂", "doubts": ["Some of these results are doubtful; see the notes after them."], "sort": "exchange of its NMe₂ with the face's O–H", "lengths_at_its_top_Å": {"O–H, parting": 1.08, "H–N, forming": 1.49, "Hf–O, forming": 2.28}, "barrier_eV": {"r²SCAN+rVV10": 0.25, "rev-vdW-DF2": 0.15, "optB88-vdW": 0.16, "HSE06-D3(BJ)": 0.23, "ωB97M-V": 0.38, "spread": "0.23 eV (92%)"}, "top_eV": {"r²SCAN+rVV10": -1.24, "rev-vdW-DF2": -0.91, "optB88-vdW": -1.24, "HSE06-D3(BJ)": -1.41, "ωB97M-V": -1.26, "spread": "0.50 eV (40%)"}, "vibrations": "calculated", "log10_prefactor_per_second_at_250_C": 13.9, "notes_on_the_results": {"doubts": ["Another proposed path, which might be lower, came to nothing in DFT."]}}, "log10_rate_of_the_fastest_reaction_per_site_per_second": {"r²SCAN+rVV10": [4.1, 4.1, 4.0], "rev-vdW-DF2": [4.1, 3.9, 3.0], "optB88-vdW": [4.1, 4.1, 4.0], "HSE06-D3(BJ)": [4.1, 4.1, 4.0], "ωB97M-V": [4.1, 4.1, 4.0], "spread": [0.0, 0.2, 1.0]}, "other_reactions": [{"equation": "HfCp(NMe₂)₃ → Hf(C₅H₅)(NMe₂)₂* + NMe₂*", "doubts": ["Some of these results are doubtful; see the notes after them."], "r²SCAN+rVV10": {"top_eV": -1.0, "reaction_energy_eV": -2.38}, "notes_on_the_results": {"doubts": ["Its reaction energy is that of a lower form of the product, to which no way was calculated."]}}, {"equation": "O–H* + HfCp(NMe₂)₃ → O–Hf(NMe₂)₃* + CpH", "notes_on_the_results": {"doubts": ["A path with a saddle 1.61 eV lower was passed over, for its poorer product or its other stages."]}}]}}, "comparison": {"about": "These are calculated steps on ideal slabs, and no forecast of whether or where a film grows, even where the methods agree. A rule that we built on such steps called 22 of 50 published cases of selective deposition rightly (44%), where always saying “no selectivity” gets 25. What follows comes from the same states as the rates above. The precursor's uptake is how often an empty site gains it for at least a second. Where the bound molecule stays that long, every collision is assumed to count, less any that a calculated saddle before that state turns back. Otherwise it's the collisions times the chance of its likeliest reaction that leaves its central atom there. It has a range where a product can fall back or carry that atom off, or where the whole molecule, if it ignored its neighbours, would fill most sites but leaves within a second, as the further step that uses that state up takes a second or no time. Where r²SCAN+rVV10 has a by-product leave within that second, its calculated exit is the further step, and gives no range.", "log10_of_the_precursor's_uptake_on_Cu(111)_over_that_on_crystalline HfO₂": {"r²SCAN+rVV10": [0.0, -0.1, -0.7], "rev-vdW-DF2": [-1.6, -2.4, -2.1], "optB88-vdW": [-0.1, -0.8, -1.6], "spread": [1.6, 2.3, 1.4]}, "at_250_C": "By r²SCAN+rVV10, on Cu(111) the precursor is taken up by reacting (HfCp(NMe₂)₃ → C₁₁H₂₂HfN₃* + H*, by C–H scission), at about 10^4 s⁻¹. On Cu(111) that holds only if the H that it loses doesn't return, which is unlikely unless it reacts further, as the step is uphill in free energy even with that H gone as H₂. On crystalline HfO₂ the precursor is taken up by reacting (O–H* + HfCp(NMe₂)₃ → O–Hf(C₅H₅)(NMe₂)₂* + HNMe₂), at about 10^4 s⁻¹. Its calculated uptake is within tenfold on the two by r²SCAN+rVV10 and optB88-vdW, but at least tenfold faster on crystalline HfO₂ by rev-vdW-DF2. It's over 1 s⁻¹ on both by all 3 methods."}, "run_times": {"about": "Measured hours of all the calculations that this pair draws on, most of which other records share. A card is a GPU.", "programs": ["dft", "dft", "PET-MAD-S 1.6.0", "dft-python", "simple-dftd3 1.7"], "r²SCAN+rVV10": {"core_hours": 1308.53}, "rev-vdW-DF2": {"core_hours": 54.79}, "optB88-vdW": {"core_hours": 57.59}, "HSE06-D3(BJ)": {"core_hours": 101.87}, "ωB97M-V": {"core_hours": 292.93, "card_hours": 0.01}, "searches, and other runs": {"core_hours": 304.22, "card_hours": 0.19}}}